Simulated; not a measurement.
{"formula": "Rb5CuO2Te", "space_group": "P4/mmm", "property": "spin–orbit splittings at the band edges", "method": {"name": "r²SCAN with spin–orbit coupling", "program": "dft", "known_error": "In our tests on 11 semiconductors with no atom heavier than tellurium, r²SCAN's split-off energies were typically 5% under the measured ones (in Carrier and Wei, arXiv:cond-mat/0403409), while its gaps are usually too narrow, and its spin splittings have had only one test against measurement (Sakano et al., arXiv:1205.3005)."}, "notes": ["The bands, and so the gap, were made self-consistent with spin–orbit coupling, with no atom moved.", "The crystal has an inversion, which with time reversal keeps every level twofold, so no band's spins are split.", "The remaining notes are on the crystal's structure and ground state.", "r²SCAN+rVV10 puts Cu's and Ag's filled d levels too high, so such a compound's gap is typically 0.6 to 1.1 eV too narrow, and can close."], "structure": {"cell": {"a": 5.614, "c": 9.153}, "sites": [["Rb", "1a", 0, 0, 0], ["Rb", "4i", 0, 0.5, 0.2701], ["Cu", "1b", 0, 0, 0.5], ["O", "2g", 0, 0, 0.3052], ["Te", "1c", 0.5, 0.5, 0]], "relaxed_in": "r²SCAN+rVV10", "starting_structure": "a calculated one from the Alexandria database"}, "values": {"r²SCAN_gap_without_the_coupling_eV": 1.13, "r²SCAN_gap_with_the_coupling_eV": 1.1, "valence_top_at": "Z", "conduction_bottom_at": "Γ", "valence_spin_splitting_meV": 0, "valence_spin_splitting_coefficient_α_eV_Å": 0, "conduction_spin_splitting_meV": 0, "conduction_spin_splitting_coefficient_α_eV_Å": 0}, "ground_state": {"method": "r²SCAN+rVV10", "program": "dft", "energy_above_hull_meV_per_atom": 0, "magnetic_order": "none"}, "notes_on_the_results": {"notes": ["Without the coupling, neither edge is a threefold level that lies clear of the other bands, so no split-off energy is given."]}, "run_times": {"this_property": ["r²SCAN single point, 2 runs (9 atoms): 6 s (36 k-points) and 12 s (128 k-points) on 4 vCPUs (AMD EPYC).", "r²SCAN single point with band energies, 2 runs (9 atoms, 36 k-points): 9 s (bands at 25 k-points) and 12 s (bands at 43 k-points) on 4 vCPUs (AMD EPYC).", "r²SCAN+SOC single point with band energies (9 atoms, 36 k-points, with a search for the band edges over many further k-points): 13 s on 16 vCPUs (Intel Xeon).", "Together these used 6.1 vCPU-minutes."]}}